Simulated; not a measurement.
{"formula": "C44H28LiN4", "space_group": "P-1", "property": "magnetic ground state among collinear orders", "method": {"name": "r²SCAN+rVV10", "program": "dft", "known_error": "On insulators without a U in our tests, it told rightly whether a magnet has a net moment or is an antiferromagnet in 124 of 135, missed measured ordered moments by 0.4 μB on average, and gave an order to 9 of 22 that really have none. Its competing phases and elements may have used any of our builds. Put on one zero, their energies agreed within 0.13 meV per atom in nine of ten, but about one magnetic run in fifty ended in another state."}, "notes": ["The moments are spins alone, and a site's is that within a sphere whose radius is about 0.4 of its atom's shortest bond.", "A label such as C1 counts that element's sites, in the structure's order."], "caution": "Some of these results are doubtful; see the notes after them.", "structure": {"cell": {"a": 6.365, "b": 10.177, "c": 11.978, "alpha": 93.4, "beta": 100.02, "gamma": 101.08}, "sites": [["Li", "1a", 0, 0, 0], ["C", "2i", 0.0326, 0.9153, 0.7536], ["C", "2i", 0.0072, 0.5866, 0.1934], ["C", "2i", 0.0298, 0.7256, 0.2057], ["C", "2i", 0.1202, 0.3209, 0.4288], ["C", "2i", 0.1529, 0.9555, 0.6652], ["C", "2i", 0.1576, 0.5298, 0.1459], ["C", "2i", 0.174, 0.173, 0.267], ["C", "2i", 0.1909, 0.3892, 0.5367], ["C", "2i", 0.2015, 0.8079, 0.1702], ["C", "2i", 0.2507, 0.2447, 0.3822], ["C", "2i", 0.3196, 0.0635, 0.8358], ["C", "2i", 0.3136, 0.1968, 0.1872], ["C", "2i", 0.3328, 0.0478, 0.7167], ["C", "2i", 0.3292, 0.612, 0.1105], ["C", "2i", 0.3531, 0.7523, 0.1217], ["C", "2i", 0.3937, 0.3836, 0.5996], ["C", "2i", 0.3963, 0.7168, 0.8877], ["C", "2i", 0.4409, 0.191, 0.0304], ["C", "2i", 0.4535, 0.2384, 0.4471], ["C", "2i", 0.4634, 0.1616, 0.9167], ["C", "2i", 0.4768, 0.7116, 0.7902], ["C", "2i", 0.4752, 0.6918, 0.4457], ["N", "2i", 0.1368, 0.9819, 0.8561], ["N", "2i", 0.268, 0.1387, 0.078], ["H", "2i", 0.0371, 0.6739, 0.6209], ["H", "2i", 0.0861, 0.2298, 0.7566], ["H", "2i", 0.1277, 0.477, 0.7792], ["H", "2i", 0.1036, 0.9222, 0.5756], ["H", "2i", 0.0867, 0.4468, 0.5716], ["H", "2i", 0.1432, 0.4215, 0.1367], ["H", "2i", 0.2185, 0.9161, 0.1787], ["H", "2i", 0.2405, 0.6657, 0.9025], ["H", "2i", 0.3176, 0.697, 0.3963], ["H", "2i", 0.4018, 0.6521, 0.7108], ["H", "2i", 0.4562, 0.1031, 0.6765], ["H", "2i", 0.4507, 0.4369, 0.6837], ["H", "2i", 0.4485, 0.5678, 0.0753], ["H", "2i", 0.4465, 0.8229, 0.5871]], "relaxed_in": "r²SCAN+rVV10", "starting_structure": "a measured one from the Crystallography Open Database"}, "values": {"magnetic_order": "antiferromagnetic", "kind_of_order_is_decided_in_this_method": false, "net_moment_μB_per_formula_unit": 0.0, "site_moments_μB": {"C1": [0.02, -0.02], "C2": [0.01, -0.01], "C4": [0.01, -0.01], "C7": [0.08, -0.08], "C9": [0.01, -0.01], "C10": [0.01, -0.01], "C11": [0.02, -0.02], "C12": [0.02, -0.02], "C14": [0.01, -0.01], "C15": [0.01, -0.01], "C16": [0.01, -0.01], "C18": [0.02, -0.02], "C19": [0.01, -0.01], "C20": [0.08, -0.08], "N1": [0.06, -0.06], "N2": [0.05, -0.05]}, "list_of_orders": [{"order": "the ground state's order (spins opposed in all of the C20–N2 pairs at 3.78 Å, all of the C20–C20 pairs at 6.96 Å and none of the C7–C7 pairs at 7.22 Å)", "energy_meV_per_magnetic_atom": -0.1}, {"order": "spins opposed in all of the C20–N2 pairs at 3.78 Å, none of the C20–C20 pairs at 6.96 Å and none of the C7–C7 pairs at 7.22 Å", "energy_meV_per_magnetic_atom": -0.1}, {"order": "spins opposed in all of the C20–N2 pairs at 3.78 Å, all of the C20–C20 pairs at 6.96 Å and all of the C7–C7 pairs at 7.22 Å", "energy_meV_per_magnetic_atom": -0.1}, {"order": "parallel spins", "energy_meV_per_magnetic_atom": 0}]}, "ground_state": {"method": "r²SCAN+rVV10", "program": "dft", "energy_above_hull_meV_per_atom": 206}, "notes_on_the_results": {"notes": ["By their coarse meshes of k-points, the list's energies can be several meV off.", "Its volume ends 5% smaller than in the measured structure from which it began. The calculation leaves out thermal and zero-point expansion.", "The magnetic order is undecided, since the lowest states are too close to rank with confidence. One of them has a net moment of 1.0 μB per formula unit, and the values are for another. Spins are parallel out to 2.92 Å, and opposed in all of the C20–N2 pairs at 3.78 Å and in all of the C20–N1 pairs at 3.94 Å. Each spin is spread over several atoms or lies between them. The spin density's absolute value adds up to 2.18 μB per formula unit, and the moments within atomic spheres, without their signs, to 0.85. The state that counts as parallel spins has a net moment of 1.00 μB per formula unit, though part of that state's own spin density is opposed, so that its absolute value adds up to 2.15.", "This is the lowest state found from nine collinear starts. The list's distances and energies, per magnetic atom, are from rougher runs with fewer k-points, on the structure relaxed from parallel spins. With the full k-points, and relaxed only where that promised a gain, this state lies 0.1 meV per magnetic atom below parallel spins. Relaxing this order promised next to no gain, so its structure is the one to which the parallel start relaxed. Most of the moment lies outside the spheres of the atoms that count as magnetic, so these energies aren't couplings between those atoms' spins. The list leaves out the starts that lost their opposed spins, or that were compared only on other k-points, and some higher states. The atoms that count as magnetic here are 1/11 of the C and all of the N.", "Where a spin is spread over several atoms, as here, the gap in r²SCAN+rVV10 was typically about half of HSE06's in our tests."]}}